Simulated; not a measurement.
{"formula": "CaY2Cu6", "space_group": "P6/mmm", "property": "Bader charges", "method": {"name": "r²SCAN, with Bader's analysis of the density", "program": "our DFT code", "known_error": "In our tests on over 100 crystals, our DFT code's and VASP's mean charges of an element differed by 0.01 e in the median, and by about 0.3 e at most, in perchlorates, where our DFT code's match a calculation with all the electrons."}, "notes": ["A Bader charge is not an oxidation state: in a salt it's usually smaller, and in an alloy it also counts how the atoms share the space.", "Our own script averages the atoms' charges, and gives any maximum of the density on a bond between two like atoms of a non-metal or metalloid to those atoms.", "Electrons between the atoms, as in an electride, count as an atom's unless the density has a maximum there."], "values": {"mean_charges_e": {"Ca": 1.37, "Y": 1.69, "Cu": -0.79}, "mean_basin_volumes_Å3": {"Ca": 13.5, "Y": 16.0, "Cu": 20.2}}, "structure": {"cell": {"a": 7.255, "c": 3.655}, "sites": [["Ca", "1a", 0, 0, 0], ["Y", "2c", "1/3", "2/3", 0], ["Cu", "6k", 0.3348, 0, 0.5]], "relaxed_in": "r²SCAN", "starting_structure": "a calculated one from the Alexandria database"}, "ground_state": {"method": "r²SCAN", "program": "our DFT code", "energy_above_hull_meV_per_atom": 31, "magnetic_order": "none"}, "run_times": {"this_property": ["Our DFT code, r²SCAN single point with Bader charges (9 atoms, 686 k-points): 22 s on 4 vCPUs (AMD EPYC)."]}}